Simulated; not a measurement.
{"formula": "CdGa2SnAs4", "space_group": "I-42m", "property": "dielectric response", "method": {"name": "r²SCAN perturbation theory for the field, and r²SCAN+rVV10 finite displacements for the vibrations, at 0 K", "program": "dft", "known_error": "In our tests against measurements, in r²SCAN, electronic permittivities were typically 5% off (81 crystals)."}, "notes": ["The remaining notes are on the crystal's structure and ground state.", "The ground state's two gaps alone don't show whether spin–orbit coupling has inverted the bands.", "With spin–orbit coupling a gap in r²SCAN+rVV10 is usually too narrow, unless the bands are inverted, so it needn't be nearer the real one than the gap without."], "caution": "Some of these results are doubtful; see the notes after them.", "values": {"static_permittivity": null, "electronic_permittivity": null, "ionic_permittivity": null, "refractive_index": null, "principal_refractive_indices": null, "birefringence": null, "reflectance_below_the_gap": null, "electronic_polarisability_Å3_per_formula_unit": null, "static_permittivity_tensor": null, "electronic_permittivity_tensor": null, "born_charges_e": null, "infrared_active_frequencies_cm-1": null, "permittivity_that_each_adds": null, "other_optical_frequencies_cm-1": null, "highest_polar_longitudinal_frequency_cm-1": null}, "structure": {"cell": {"a": 5.852, "c": 11.732}, "sites": [["Cd", "2a", 0, 0, 0], ["Ga", "4d", 0, 0.5, 0.25], ["Sn", "2b", 0, 0, 0.5], ["As", "8i", 0.2502, 0.2502, 0.1346]], "relaxed_in": "r²SCAN+rVV10", "starting_structure": "a calculated one from the Alexandria database"}, "ground_state": {"method": "r²SCAN+rVV10", "program": "dft", "energy_above_hull_meV_per_atom": 24, "magnetic_order": "none"}, "notes_on_the_results": {"notes": ["The numbers that follow are only as calculated, and are too unsure to count as results. In r²SCAN+rVV10 the least direct gap is only 0.27 eV, under our limit of 0.3 eV, below which the response to a field may not be converged.", "Electronic permittivity ε∞, with the ions held: 13.66 in the plane of a and b and 13.53 along c, with a mean of 13.61. Well below the gap and above the vibrations, the mean gives a refractive index of 3.690, and the birefringence is 0.018, with the lower index for a field along c. The least direct gap is only 0.27 eV in r²SCAN, whose gaps are usually too narrow, so the electronic permittivity and the figures that follow from it may be too large. In our tests r²SCAN's ε∞ was 7% above measurement in GaAs, but 29% in Cu₂O, whose band edge has d states.", "Born charges in e, as means over directions: Cd +2.03, Ga +2.32 (principal values +1.94, +2.51 and +2.51), Sn +2.35 (principal values +2.15, +2.15 and +2.73), As −2.25 (principal values −2.62, −2.21 and −1.93).", "Static permittivity, with the ions free and the cell held: 16.1 in the plane of a and b and 15.6 along c, with a mean of 15.9. Of the 2.33 that the ions add to the mean permittivity, 1.23 comes from the vibration at 244 cm⁻¹ (kinetic energy 51% As and 46% Ga), 0.35 from that at 248 cm⁻¹ (58% As, 27% Ga and 15% Sn) and 0.25 from that at 222 cm⁻¹ (57% As, 20% Ga and 14% Sn). The lowest vibration that adds 0.1 or more is at 170 cm⁻¹ (47% Ga, 27% Cd and 16% As), and adds 0.10. The polar vibrations' mean frequency, weighted by what each adds and taken over inverse squares, is 231 cm⁻¹. That leaves out those under 170 cm⁻¹, which together add only 0.04.", "Optical vibrations at Γ, without the longitudinal shift, in cm⁻¹: 58* (×2), 72*, 89* (×2), 90, 170* (×2), 186, 191, 192*, 208, 222* (×2), 234* (×2), 238*, 239, 244* (×2), 248*. Those marked * are infrared-active. The lowest optical vibration's kinetic energy is 36% As, 32% Cd and 28% Ga, and the highest one's 58% As, 27% Ga and 15% Sn. With the field that a long polar wave brings, the highest frequency in any direction is 261 cm⁻¹, and that vibration's kinetic energy is 51% As and 42% Ga.", "Spin–orbit coupling may invert the bands, and these values, which leave it out, could then be far off.", "The remaining notes are on the crystal's structure and ground state.", "In r²SCAN+rVV10, a gap as narrow as this crystal's is often half the real one, or less."]}, "run_times": {"this_property": ["r²SCAN+rVV10 finite-difference Γ-point phonons with their ground state (8 atoms, 200 k-points): 88 s on 16 vCPUs (AMD EPYC).", "r²SCAN DFPT permittivity and Born charges with their ground state (8 atoms, 200 k-points, further k-points of its own for the field's response): 64 s on 16 vCPUs (AMD EPYC).", "Together these used 41 vCPU-minutes."]}}